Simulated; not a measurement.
{"formula": "Y6Ge3SeS2", "space_group": "C2/m", "property": "pair of antisites", "of": {"defect": "Ge and Y on each other's sites", "charge": 0}, "method": {"name": "r²SCAN supercell, relaxed in a fixed cell", "program": "dft", "known_error": "It wasn't checked against measurement; in our tests larger cells changed it by up to 0.52 eV, and may change it by more where the two atoms aren't neighbours or leave their sites."}, "notes": ["Two nearby atoms of unlike elements, from among Ge and Y, were exchanged in a supercell of 48 atoms that repeats every 10.8 Å, and all atoms were relaxed in the fixed cell.", "An element's sites are numbered in the order in which the structure lists them."], "caution": "Some of these results are doubtful; see the notes after them.", "values": {"energy_to_exchange_two_nearby_atoms_eV": 7.55}, "structure": {"cell": {"a": 17.829, "b": 4.079, "c": 8.185, "beta": 103.49}, "sites": [["Y", "4i", 0.1659, 0, 0.0858], ["Y", "4i", 0.1703, 0, 0.5819], ["Y", "4i", 0.5005, 0, 0.2414], ["Ge", "2a", 0, 0, 0], ["Ge", "4i", 0.334, 0, 0.6677], ["Se", "2c", 0, 0, 0.5], ["S", "4i", 0.3327, 0, 0.1659]], "relaxed_in": "r²SCAN", "starting_structure": "a calculated one from the Alexandria database"}, "ground_state": {"method": "r²SCAN", "program": "dft", "energy_above_hull_meV_per_atom": 34, "magnetic_order": "none"}, "notes_on_the_results": {"notes": ["The cheapest pair that stays exchanged is Ge2–Y1 (5.00 Å), whose exchange takes 7.55 eV.", "The mean distance to the atoms that were nearest to each site goes from 2.87 to 3.34 Å with Y on Ge2's site (6 Y, which end at 2.86 to 3.75 Å) and from 2.89 to 3.08 Å with Ge on Y1's site (3 Ge and 3 S, which end at 2.50 to 3.70 Å). Those atoms are each site's nearest before the swap, and needn't be so afterwards. The distances that shorten by 0.4 Å or more, to under 3.6 Å, are 2 Ge–Y from 4.07 to 2.87 Å, 1 Y–Y from 4.13 to 3.60 Å, 1 Se–Y from 4.09 to 3.24 Å, 2 Ge–Y from 4.03 to 3.42 Å and 1 Ge–Y from 4.05 to 3.56 Å. In all, 1 Ge and 3 Y move by 0.6 to 1.2 Å.", "The defect shifts the Fermi level of so small a cell, so the energy can lie 0.5 eV above a lone defect's.", "One Y lies 6.4 Å away, about as far as the supercell reaches, yet its bond to one Ge, which is 4.1 Å from the defect, goes from 2.88 to 3.04 Å. So the distortion may be that of the defect and its copies together, and a lone one's may differ. A learned potential (PET-OMat) gave DFT its first guesses. It also pushed the atoms around this pair to look for other minima, and the lowest that it reached in that way led DFT to the form that counts. Also relaxed: Ge2–Y3 (4.93 Å) from its first guess, 0.08 eV higher; Ge2–Y3 (4.93 Å) from a pushed guess, 0.12 eV higher; Ge2–Y3 (4.99 Å) from a pushed guess, 0.17 eV higher; Ge2–Y2 (4.97 Å) from a pushed guess, 0.19 eV higher; Ge2–Y3 (5.08 Å) from a pushed guess, 0.22 eV higher; Ge1–Y2 (5.02 Å) from its first guess, 0.27 eV higher; Ge2–Y3 (4.99 Å) from its first guess, 0.34 eV higher; Ge2–Y3 (5.08 Å) from its first guess, 0.35 eV higher; Ge2–Y2 (4.97 Å) from its first guess, 0.37 eV higher; Ge1–Y2 (5.02 Å) from a pushed guess, 0.38 eV higher. Part of that comparison is only on the relaxation's coarser k-points. Ge2–Y2 (2.88 Å), Ge1–Y3 (2.84 Å), Ge2–Y2 (2.84 Å), Ge1–Y1 (2.88 Å), Ge2–Y1 (2.87 Å) and Ge2–Y3 (2.87 Å) don't count, since on relaxing one of the two atoms goes back to its own site. But the exchange of Ge2–Y2 (2.88 Å) then leaves another defect, with an atom of Ge 2.4 Å from the nearest Ge site. That takes only about 4.0 eV, on the relaxation's k-points and with no further check, so the crystal may disorder more easily than its swap suggests. Further pairs were relaxed only with that potential, which can't rule out Ge1–Y2 (5.08 Å), Ge1–Y3 (6.43 Å), another Ge1–Y3 (6.43 Å) and 2 more."]}, "run_times": {"this_property": ["The learned potential PET-OMat, relaxations of a supercell with an antisite pair, 2 runs (48 atoms): 49 s (8 defect positions) and 66 s (9 defect positions) on 16 vCPUs (AMD EPYC).", "r²SCAN relaxation in a fixed cell, 20 runs (48 atoms, 18 k-points): from 44 s (5 steps) to 3.6 min (28 steps) on 16 vCPUs (AMD EPYC), summing to 33 min.", "r²SCAN single point, 6 runs: from 32 s (12 atoms, 576 k-points) to 3.8 min (48 atoms, 144 k-points) on 16 vCPUs (AMD EPYC), summing to 16 min.", "r²SCAN single point (12 atoms, 72 k-points): 18 s on 4 vCPUs (AMD EPYC).", "Together these used 14 vCPU-hours.", "Its runs, timed or not, include those on the perfect crystal."]}}